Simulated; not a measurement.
{"formula": "LaRu4P12", "space_group": "Im-3", "property": "the elastic constants, and the bulk, shear and Young's moduli", "method": {"name": "small strains, starting from the crystal as relaxed in BLYP", "program": "our DFT code", "run_in": "BLYP", "as_run": ["Our DFT code strained the relaxed crystal, in BLYP."], "in_general": "The cell is strained slightly along each independent direction, its atoms are relaxed, and the elastic constants are read from the stresses, in the ground state's own method and magnetic order. The moduli are Hill's means for a dense polycrystal at 0 K. They say how a perfect crystal gives at first, and nothing of when it yields or breaks. Our DFT code, VASP or ABINIT gives the forces and stresses, and our own scripts fit the constants to them. Outside our DFT code they also relax the atoms, and they correct VASP's stress for its cutoff."}, "notes": ["Our DFT code strained the relaxed crystal, in BLYP."], "values": {"bulk_modulus_in_GPa": 134, "shear_modulus_in_GPa": 91, "Young's_modulus_in_GPa": 224}, "structure": {"cell": {"a": 8.266}, "sites": [["La", "2a", 0, 0, 0], ["Ru", "8c", 0.25, 0.25, 0.25], ["P", "24g", 0, 0.1433, 0.3572]], "relaxed_in": "BLYP", "starting_structure": "a calculated one from the Materials Project"}, "notes_on_the_results": {"notes": ["Elastic constants in GPa (atoms relaxed under strains of about 2%): C₁₁ = 249, C₁₂ = 77.0, C₄₄ = 95.2.", "A polycrystal, by Hill's mean: bulk modulus 134 GPa, shear modulus 91.5 GPa, Young's modulus 224 GPa, Poisson's ratio 0.22."]}, "run_times": {"this_calculation": ["Our DFT code, BLYP relaxation in a fixed cell for the elastic constants, 2 runs (17 atoms, 10×10×10 k-mesh, 5 steps): 75 to 83 s each on 16 vCPUs (AMD EPYC)."]}}